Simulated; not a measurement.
{"formula": "K6TcAs4", "space_group": "P6_3mc", "property": "relaxed structure and formation energy", "method": {"name": "r²SCAN+rVV10", "program": "dft"}, "notes": ["A learned potential took the relaxation's first steps, and DFT finished it. No distortion of lower symmetry was looked for, except any that an order of spins or orbitals brings, so the crystal may be unstable against one.", "The hull is built from a list of measured and predicted phases of these elements, in the same method. Most of those were relaxed by a learned potential and then loosely by DFT, which in a few left the potential's cell as it was.", "In our tests the cohesive energies of 22 transition metals missed by 0.4 eV per atom on average, and a compound carries its elements' errors in proportion.", "The density takes Tc's mass number as 98.", "The states at the Fermi level are averaged over about 0.1 eV.", "A label such as K1 counts that element's sites, in the structure's order.", "The formation energy is relative to bcc K, hcp Tc and grey As.", "Our list of phases has no other structure of this formula, so none was compared.", "Technetium has no stable isotope, so this crystal is radioactive.", "r²SCAN+rVV10 can give a metal moments that are too large, or that the real one lacks, and can choose the wrong order."], "values": {"formation_energy_eV_per_atom": -0.502, "energy_above_hull_meV_per_atom": 6, "cohesive_energy_eV_per_atom": 2.72, "band_gap_eV": 0.0, "states_at_fermi_level_per_eV_per_atom": 0.52, "unenhanced_sommerfeld_coefficient_mJ_per_K2_per_mol_of_atoms": 1.22, "density_g_per_cm3": 2.91, "volume_Å3_per_atom": 32.83, "magnetic_order": "ferromagnetic", "kind_of_order_is_decided_in_this_method": true, "net_moment_μB_per_formula_unit": 1.0, "dimensions_of_bonding": 3, "is_polar": true, "nearest_neighbours_Å": {"Tc–As": 2.37, "K–As": 3.3}, "neighbours": {"K1": "4 As (1 at 3.30, 1 at 3.34 and 2 at 3.35 Å) [KAs₄, with angles of 71, 103, 109 and 140°]", "K2": "6 As at 3.33 to 3.79 Å, 1 Tc at 3.59 Å and 2 K at 3.72 Å", "Tc": "4 As (1 at 2.37 and 3 at 2.38 Å) [TcAs₄ tetrahedron]", "As1": "1 Tc at 2.37 Å and 9 K (3 at 3.34, 3 at 3.49 and 3 at 3.79 Å)", "As2": "1 Tc at 2.38 Å and 7 K at 3.30 to 3.47 Å"}, "lowest_mixture_of_other_formulas": [{"formula": "K5As4", "space_group": "C2/m", "share_of_atoms": 0.701, "formation_energy_eV_per_atom": -0.586, "structure_is_from": "the Materials Project"}, {"formula": "K3As", "space_group": "P6_3/mmc", "share_of_atoms": 0.208, "formation_energy_eV_per_atom": -0.468, "structure_is_from": "the Materials Project"}, {"formula": "Tc", "share_of_atoms": 0.091}], "energy_above_that_mixture_meV_per_atom": 6}, "structure": {"cell": {"a": 10.196, "c": 8.023}, "sites": [["K", "6c", 0.1444, 0.8556, 0], ["K", "6c", 0.4695, 0.5305, 0.3156], ["Tc", "2b", "1/3", "2/3", 0.7058], ["As", "2b", "1/3", "2/3", 0.0008], ["As", "6c", 0.2057, 0.7943, 0.6118]], "relaxed_in": "r²SCAN+rVV10", "before_relaxation": {"source": "a guess, made by putting other elements into another crystal's structure, and relaxing or resizing it with learned potentials", "space_group": "P6_3mc", "cell": {"a": 10.291, "c": 8.107}, "sites": [["K", "6c", 0.1451, 0.8549, 0], ["K", "6c", 0.4685, 0.5315, 0.3221], ["Tc", "2b", "1/3", "2/3", 0.7144], ["As", "2b", "1/3", "2/3", 0.0058], ["As", "6c", 0.2075, 0.7925, 0.6197]]}}, "notes_on_the_results": {"notes": ["The relaxed crystal is itself among the listed phases, one built by analogy with a form of K₆TcP₄.", "Its Fermi level lies about 0.2 eV above a gap of about 0.4 eV, with 2 electrons between them for every 22 atoms."], "on_the_method": {"known_error": "On compounds with a large volume per atom in our tests, it missed measured formation enthalpies by 0.06 eV per atom and volumes by 1.7% on average. Its competing phases and elements may have used any of our builds. Put on one zero, their energies agreed within 0.13 meV per atom in nine of ten, but about one magnetic run in fifty ended in another state."}}, "run_times": {"relaxation_and_ground_state": ["The learned potential PET-MAD, first guess at the structure, which DFT may not use (22 atoms): 19 s on 4 vCPUs (Intel Xeon).", "r²SCAN+rVV10 single point, 11 runs: from 6 s (22 atoms, 80 k-points, light settings) to 2.8 min (44 atoms, 108 k-points, spin-polarised) on 16 vCPUs, summing to 9.2 min.", "r²SCAN+rVV10 relaxation (22 atoms, 80 k-points, spin-polarised, 5 steps): 1.8 min on 16 vCPUs (Intel Xeon).", "r²SCAN+rVV10 single point with band energies, 2 runs (22 atoms, 6×6×6 k-mesh, spin-polarised): 42 s (bands at 19 k-points) and 2.7 min (bands at 60 k-points) on 16 vCPUs (AMD EPYC).", "Together these used 3.8 vCPU-hours."]}}